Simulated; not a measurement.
{"formula": "C22H25NO5S", "space_group": "P1", "property": "orbital make-up of the electronic states", "method": {"name": "r²SCAN+rVV10, with Löwdin's projections of the states", "program": "our DFT code", "known_error": "In our tests on 61 crystals, our DFT code and VASP agreed within 0.05 eV on a centre and 1 point on a share nine times in ten, but another choice of orbitals often changes a share by 10 to 60% of itself, and typically moves a centre by 0.1 eV, or by 0.3 for an early metal's d and 0.7 for a metal's p."}, "notes": ["Our DFT code projects the states on free atoms' orbitals, made orthogonal by Löwdin's method, and our own script averages over energy, so counts and shares are approximate.", "A shell's centre is the mean energy of the middle 80% of its filled states, over all its element's atoms, and its marks are the means around their 10% and 90% points. Its count includes its share of the bonds, so a formally empty shell has one too.", "What a shell has below the lowest energy that is counted, as in the 2s bands of N, O and F, is left out, so its count can be short.", "Energies are from the valence-band top, and states are counted down to −12 eV. A shell may have gaps between its marks, so its centre is a mean and needn't be a level. Weight in a distant band can pull a mark far out, and the centre too.", "The shares of the highest filled and the lowest empty state are means over any states that are degenerate with them. Those within 0.3 eV can differ, since a flatter band nearby can outweigh that state.", "The rest of the states lies in shells that aren't named, such as most elements' outer s, or in no orbital, as between the atoms.", "The remaining notes are on the crystal's structure and ground state.", "In a crystal of molecules, the gap in r²SCAN+rVV10 was typically 35 to 45% narrower than by G₀W₀ in our tests."], "structure": {"cell": {"a": 5.476, "b": 8.818, "c": 10.635, "alpha": 78.99, "beta": 78.48, "gamma": 89.16}, "sites": [["C", "1a", 0, 0, 0], ["C", "1a", 0.0217, 0.439, 0.3928], ["C", "1a", 0.0326, 0.5376, 0.2731], ["C", "1a", 0.0343, 0.0469, 0.2133], ["C", "1a", 0.1679, 0.8354, 0.4744], ["C", "1a", 0.2127, 0.9101, -0.0012], ["C", "1a", 0.2141, 0.6436, 0.6735], ["C", "1a", 0.243, 0.9549, 0.2116], ["C", "1a", 0.245, 0.8147, 0.6073], ["C", "1a", 0.334, 0.8877, 0.1034], ["C", "1a", 0.2925, 0.3628, 0.8923], ["C", "1a", 0.4196, 0.5395, 0.6178], ["C", "1a", 0.4204, 0.5193, 0.8333], ["C", "1a", 0.5216, 0.0265, 0.6095], ["C", "1a", 0.5729, 0.5735, 0.9202], ["C", "1a", 0.6491, 0.3179, 0.3685], ["C", "1a", 0.6622, 0.4145, 0.2476], ["C", "1a", 0.823, 0.2282, 0.574], ["C", "1a", 0.8301, 0.3288, 0.4423], ["C", "1a", 0.8535, 0.5255, 0.1995], ["C", "1a", 0.8723, 0.0238, 0.8859], ["C", "1a", 0.9144, 0.0682, 0.1082], ["H", "1a", 0.0288, 0.6039, 0.6681], ["H", "1a", 0.1653, 0.4474, 0.4482], ["H", "1a", 0.1095, 0.8799, 0.6651], ["H", "1a", 0.1811, 0.6241, 0.2376], ["H", "1a", 0.1865, 0.3259, 0.8264], ["H", "1a", 0.1648, 0.37, 0.9839], ["H", "1a", 0.2819, 0.8566, 0.9152], ["H", "1a", 0.3424, 0.4278, 0.6117], ["H", "1a", 0.4994, 0.8182, 0.1021], ["H", "1a", 0.4289, 0.2749, 0.9131], ["H", "1a", 0.4527, 0.5847, 1.0128], ["H", "1a", 0.5299, 0.5908, 0.5219], ["H", "1a", 0.4976, 0.2334, 0.4047], ["H", "1a", 0.5203, 0.4031, 0.1918], ["H", "1a", 0.6445, 0.822, 0.5638], ["H", "1a", 0.6622, 0.6848, 0.8719], ["H", "1a", 0.6872, 0.2681, 0.65], ["H", "1a", 0.7145, 0.0999, 0.8992], ["H", "1a", 0.717, 0.4905, 0.9392], ["H", "1a", 0.7516, 0.1402, 0.1101], ["H", "1a", 0.8017, 0.9139, 0.8722], ["H", "1a", 0.8645, 0.6018, 0.1054], ["H", "1a", 1.0065, 0.2261, 0.5988], ["H", "1a", 1.0035, 0.072, 0.7961], ["H", "1a", 0.9649, 0.1007, 0.2966], ["O", "1a", 0.2359, 0.6314, 0.8061], ["O", "1a", 0.3551, 0.1123, 0.6435], ["O", "1a", 0.5789, 0.5195, 0.7097], ["O", "1a", 0.7652, 0.0684, 0.5751], ["O", "1a", 0.967, 0.7903, 0.4634], ["N", "1a", 0.4895, 0.8768, 0.601], ["S", "1a", 0.4023, 0.9293, 0.343]], "relaxed_in": "r²SCAN+rVV10", "starting_structure": "a measured one from the Crystallography Open Database"}, "values": {"filled_shells": {"C 2p": {"electrons_per_atom": 2.7, "centre_eV": -4.64, "lower_mark_eV": -8.8, "upper_mark_eV": -1.0}, "H 1s": {"electrons_per_atom": 0.7, "centre_eV": -5.12, "lower_mark_eV": -9.3, "upper_mark_eV": -2.5}, "O 2p": {"electrons_per_atom": 4.5, "centre_eV": -3.7, "lower_mark_eV": -8.0, "upper_mark_eV": -0.8}, "N 2p": {"electrons_per_atom": 3.8, "centre_eV": -5.31, "lower_mark_eV": -9.8, "upper_mark_eV": -0.7}, "S 3p": {"electrons_per_atom": 3.9, "centre_eV": -2.63, "lower_mark_eV": -7.2, "upper_mark_eV": -0.3}}, "shares_within_0.3_eV_of_the_valence_band_top_percent": {"C 2p": 49, "O 2p": 20, "S 3p": 15, "N 2p": 10, "H 1s": 3, "the rest": 2}, "shares_within_0.3_eV_of_the_conduction_band_bottom_percent": {"C 2p": 58, "O 2p": 21, "S 3p": 8, "H 1s": 5, "the rest": 9}, "shares_of_the_highest_filled_state_percent": {"C 2p": 58, "S 3p": 17, "O 2p": 13, "N 2p": 7, "H 1s": 3, "the rest": 2}, "shares_of_the_lowest_empty_state_percent": {"C 2p": 59, "O 2p": 20, "S 3p": 7, "H 1s": 5, "the rest": 9}}, "ground_state": {"method": "r²SCAN+rVV10", "program": "our DFT code", "energy_above_hull_meV_per_atom": 178, "magnetic_order": "none"}, "notes_on_the_results": {"notes": ["The remaining notes are on the crystal's structure and ground state.", "Its volume ends 6% smaller than in the measured structure from which it began. The calculation leaves out thermal and zero-point expansion."]}, "run_times": {"this_property": ["Our DFT code, r²SCAN+rVV10 single point with density of states (54 atoms, 45 k-points, 462-point k-mesh for the density of states): 4.1 min on 16 vCPUs (AMD EPYC)."]}}